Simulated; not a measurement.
{"series": "A molecule breaks one of a surface atom's bonds (the etchant: HF; the surface: amorphous Si₂N₂O with 1.7 NH₂, 3.4 OH and 3.4 NH per nm²; the site: 1; the bond: to *NH (a back bond); the atom's end groups: F; the atom's bonds to the solid: 3)", "what_changes": "the proton's relay", "about": "These values are gathered from the members' own records, and the series may have further members that aren't given here. A pair of members is compared in the methods that have both. The methods disagree on it if two put it in opposite orders, each by more than any stated margin, and it's otherwise too close to tell if one is within that margin. Signs are counted likewise. A percentage is null where the mean size is within the margin. Agreement between methods doesn't show that they're right.", "quantities": [{"quantity": "the barrier from the lowest earlier minimum on the surface to the saddle, in eV", "methods_and_checks": ["Plane-wave PAW DFT on slabs in VASP 6.6.1, with no zero-point terms. A learned potential proposed the structures, r²SCAN+rVV10 converged them, and any other method is a single point on those. Where 17 saddles from the same search were set against experiments, mostly for small molecules on silicon and metals, r²SCAN+rVV10's energy from the gas was off by 0.38 eV on average (70% of their mean size), and too low in 16. Against seven measured activation energies of eliminations from silanes, halodisilanes and germanes in the gas, r²SCAN+rVV10 with zero-point terms was off by 0.18 eV on average (8%), and missed our mark on the changes between like reactions (0.28 eV off, or about 100% of their mean size). On those molecules ωB97M-V (7%) and CCSD(T) (5%) met our marks. The highest step of one atom's removal didn't predict the measured activation energies of eight whole etches of Si and SiO₂, and missed our mark. Three of those, all by halogens or their atoms, had a stage for which no path to a stable product was found, and the other five were off by 0.8 eV on average (about 80%). These checks, and any counts of repeated searches, are from calculations in our DFT code, another code. The quickest 26 of 28 steps that were searched afresh in both codes had the same sort of outcome, though in one a search found only a part of the path. Their r²SCAN+rVV10 barriers and other energies differed by a mean 0.018 eV (under 2%), and by at most 0.05 eV but for two reaction energies (0.13 and 0.28 eV), whose searches probably found different products. The other 2 weren't compared. RPBE has no dispersion term, so can put a state that dispersion binds, as it does a large adsorbed molecule, far too high. The methods' agreement is therefore also counted without it."], "members": [{"member": "HF", "note": "Only a part of the step has a saddle. In its adsorbed complex a proton is shared or has passed to a base."}, {"member": "H₂O", "note": "Its own record lists a doubt. In its adsorbed complex a proton is shared or has passed to a base.", "r²SCAN+rVV10": 1.21, "HSE06-D3(BJ)": 1.27, "rev-vdW-DF2": 1.21, "RPBE": 1.52}, {"member": "NH₃", "note": "Its own record lists a doubt. In its adsorbed complex a proton is shared or has passed to a base.", "r²SCAN+rVV10": 0.68, "HSE06-D3(BJ)": 0.72, "rev-vdW-DF2": 0.69, "RPBE": 0.79}, {"member": "none", "note": "Its own record lists a doubt.", "r²SCAN+rVV10": 1.27, "HSE06-D3(BJ)": 1.31, "rev-vdW-DF2": 1.2, "RPBE": 1.24}], "agreement": {"margin": 0.03, "all methods but RPBE": {"on_each_member's_sign": {"agree": 3, "disagree": 0}, "on_each_pair's_order": {"agree": 2, "disagree": 0, "too_close_to_tell": 1}}, "all methods": {"on_each_member's_sign": {"agree": 3, "disagree": 0}, "on_each_pair's_order": {"agree": 2, "disagree": 1}}, "HSE06-D3(BJ) against r²SCAN+rVV10": {"on_each_member's_sign": {"agree": 3, "disagree": 0}, "on_each_pair's_order": {"agree": 3, "disagree": 0}, "mean_difference": 0.0467, "mean_absolute_difference_as_percent_of_the_mean_size": 4.4, "mean_absolute_difference_in_changes_between_members_as_percent_of_their_mean_size": 3.4}, "rev-vdW-DF2 against r²SCAN+rVV10": {"on_each_member's_sign": {"agree": 3, "disagree": 0}, "on_each_pair's_order": {"agree": 2, "disagree": 0, "too_close_to_tell": 1}, "mean_difference": -0.02, "mean_absolute_difference_as_percent_of_the_mean_size": 2.5, "mean_absolute_difference_in_changes_between_members_as_percent_of_their_mean_size": 13.6}, "RPBE against r²SCAN+rVV10": {"on_each_member's_sign": {"agree": 3, "disagree": 0}, "on_each_pair's_order": {"agree": 2, "disagree": 1}, "mean_difference": 0.13, "mean_absolute_difference_as_percent_of_the_mean_size": 14.2, "mean_absolute_difference_in_changes_between_members_as_percent_of_their_mean_size": 57.6}}}, {"quantity": "the largest rise on the whole way from the reactants to the products, any desorption included, in eV", "methods_and_checks": ["Plane-wave PAW DFT on slabs in VASP 6.6.1, with no zero-point terms. A learned potential proposed the structures, r²SCAN+rVV10 converged them, and any other method is a single point on those. Where 17 saddles from the same search were set against experiments, mostly for small molecules on silicon and metals, r²SCAN+rVV10's energy from the gas was off by 0.38 eV on average (70% of their mean size), and too low in 16. Against seven measured activation energies of eliminations from silanes, halodisilanes and germanes in the gas, r²SCAN+rVV10 with zero-point terms was off by 0.18 eV on average (8%), and missed our mark on the changes between like reactions (0.28 eV off, or about 100% of their mean size). On those molecules ωB97M-V (7%) and CCSD(T) (5%) met our marks. The highest step of one atom's removal didn't predict the measured activation energies of eight whole etches of Si and SiO₂, and missed our mark. Three of those, all by halogens or their atoms, had a stage for which no path to a stable product was found, and the other five were off by 0.8 eV on average (about 80%). These checks, and any counts of repeated searches, are from calculations in our DFT code, another code. The quickest 26 of 28 steps that were searched afresh in both codes had the same sort of outcome, though in one a search found only a part of the path. Their r²SCAN+rVV10 barriers and other energies differed by a mean 0.018 eV (under 2%), and by at most 0.05 eV but for two reaction energies (0.13 and 0.28 eV), whose searches probably found different products. The other 2 weren't compared. RPBE has no dispersion term, so can put a state that dispersion binds, as it does a large adsorbed molecule, far too high. The methods' agreement is therefore also counted without it."], "members": [{"member": "HF", "note": "Only a part of the step has a saddle. In its adsorbed complex a proton is shared or has passed to a base."}, {"member": "H₂O", "note": "Its own record lists a doubt. In its adsorbed complex a proton is shared or has passed to a base.", "r²SCAN+rVV10": 1.21, "HSE06-D3(BJ)": 1.27, "rev-vdW-DF2": 1.21, "RPBE": 1.52}, {"member": "NH₃", "note": "Its own record lists a doubt. In its adsorbed complex a proton is shared or has passed to a base.", "r²SCAN+rVV10": 0.68, "HSE06-D3(BJ)": 0.72, "rev-vdW-DF2": 0.69, "RPBE": 0.79}, {"member": "none", "note": "Its own record lists a doubt.", "r²SCAN+rVV10": 1.27, "HSE06-D3(BJ)": 1.31, "rev-vdW-DF2": 1.2, "RPBE": 1.24}], "agreement": {"margin": 0.03, "all methods but RPBE": {"on_each_member's_sign": {"agree": 3, "disagree": 0}, "on_each_pair's_order": {"agree": 2, "disagree": 0, "too_close_to_tell": 1}}, "all methods": {"on_each_member's_sign": {"agree": 3, "disagree": 0}, "on_each_pair's_order": {"agree": 2, "disagree": 1}}, "HSE06-D3(BJ) against r²SCAN+rVV10": {"on_each_member's_sign": {"agree": 3, "disagree": 0}, "on_each_pair's_order": {"agree": 3, "disagree": 0}, "mean_difference": 0.0467, "mean_absolute_difference_as_percent_of_the_mean_size": 4.4, "mean_absolute_difference_in_changes_between_members_as_percent_of_their_mean_size": 3.4}, "rev-vdW-DF2 against r²SCAN+rVV10": {"on_each_member's_sign": {"agree": 3, "disagree": 0}, "on_each_pair's_order": {"agree": 2, "disagree": 0, "too_close_to_tell": 1}, "mean_difference": -0.02, "mean_absolute_difference_as_percent_of_the_mean_size": 2.5, "mean_absolute_difference_in_changes_between_members_as_percent_of_their_mean_size": 13.6}, "RPBE against r²SCAN+rVV10": {"on_each_member's_sign": {"agree": 3, "disagree": 0}, "on_each_pair's_order": {"agree": 2, "disagree": 1}, "mean_difference": 0.13, "mean_absolute_difference_as_percent_of_the_mean_size": 14.2, "mean_absolute_difference_in_changes_between_members_as_percent_of_their_mean_size": 57.6}}}, {"quantity": "the saddle's energy from the gas, in eV", "methods_and_checks": ["Plane-wave PAW DFT on slabs in VASP 6.6.1, with no zero-point terms. A learned potential proposed the structures, r²SCAN+rVV10 converged them, and any other method is a single point on those. Where 17 saddles from the same search were set against experiments, mostly for small molecules on silicon and metals, r²SCAN+rVV10's energy from the gas was off by 0.38 eV on average (70% of their mean size), and too low in 16. Against seven measured activation energies of eliminations from silanes, halodisilanes and germanes in the gas, r²SCAN+rVV10 with zero-point terms was off by 0.18 eV on average (8%), and missed our mark on the changes between like reactions (0.28 eV off, or about 100% of their mean size). On those molecules ωB97M-V (7%) and CCSD(T) (5%) met our marks. The highest step of one atom's removal didn't predict the measured activation energies of eight whole etches of Si and SiO₂, and missed our mark. Three of those, all by halogens or their atoms, had a stage for which no path to a stable product was found, and the other five were off by 0.8 eV on average (about 80%). These checks, and any counts of repeated searches, are from calculations in our DFT code, another code. The quickest 26 of 28 steps that were searched afresh in both codes had the same sort of outcome, though in one a search found only a part of the path. Their r²SCAN+rVV10 barriers and other energies differed by a mean 0.018 eV (under 2%), and by at most 0.05 eV but for two reaction energies (0.13 and 0.28 eV), whose searches probably found different products. The other 2 weren't compared. RPBE has no dispersion term, so can put a state that dispersion binds, as it does a large adsorbed molecule, far too high. The methods' agreement is therefore also counted without it."], "members": [{"member": "HF", "note": "Only a part of the step has a saddle. In its adsorbed complex a proton is shared or has passed to a base."}, {"member": "H₂O", "note": "Its own record lists a doubt. In its adsorbed complex a proton is shared or has passed to a base.", "r²SCAN+rVV10": -0.47, "HSE06-D3(BJ)": -0.22, "rev-vdW-DF2": -0.37, "RPBE": 0.74}, {"member": "NH₃", "note": "Its own record lists a doubt. In its adsorbed complex a proton is shared or has passed to a base.", "r²SCAN+rVV10": -0.95, "HSE06-D3(BJ)": -0.82, "rev-vdW-DF2": -0.89, "RPBE": -0.05}, {"member": "none", "note": "Its own record lists a doubt.", "r²SCAN+rVV10": 0.28, "HSE06-D3(BJ)": 0.41, "rev-vdW-DF2": 0.27, "RPBE": 0.67}], "agreement": {"margin": 0.03, "all methods but RPBE": {"on_each_member's_sign": {"agree": 3, "disagree": 0}, "on_each_pair's_order": {"agree": 3, "disagree": 0}}, "all methods": {"on_each_member's_sign": {"agree": 2, "disagree": 1}, "on_each_pair's_order": {"agree": 2, "disagree": 1}}, "HSE06-D3(BJ) against r²SCAN+rVV10": {"on_each_member's_sign": {"agree": 3, "disagree": 0}, "on_each_pair's_order": {"agree": 3, "disagree": 0}, "mean_difference": 0.17, "mean_absolute_difference_as_percent_of_the_mean_size": 30.0, "mean_absolute_difference_in_changes_between_members_as_percent_of_their_mean_size": 9.8}, "rev-vdW-DF2 against r²SCAN+rVV10": {"on_each_member's_sign": {"agree": 3, "disagree": 0}, "on_each_pair's_order": {"agree": 3, "disagree": 0}, "mean_difference": 0.05, "mean_absolute_difference_as_percent_of_the_mean_size": 10.0, "mean_absolute_difference_in_changes_between_members_as_percent_of_their_mean_size": 8.9}, "RPBE against r²SCAN+rVV10": {"on_each_member's_sign": {"agree": 2, "disagree": 1}, "on_each_pair's_order": {"agree": 2, "disagree": 1}, "mean_difference": 0.833, "mean_absolute_difference_as_percent_of_the_mean_size": 147.1, "mean_absolute_difference_in_changes_between_members_as_percent_of_their_mean_size": 66.7}}}, {"quantity": "the adsorption energy, in eV", "methods_and_checks": ["Plane-wave PAW DFT on slabs in VASP 6.6.1, with no zero-point terms. A learned potential proposed the structures, r²SCAN+rVV10 converged them, and any other method is a single point on those. Where 17 saddles from the same search were set against experiments, mostly for small molecules on silicon and metals, r²SCAN+rVV10's energy from the gas was off by 0.38 eV on average (70% of their mean size), and too low in 16. Against seven measured activation energies of eliminations from silanes, halodisilanes and germanes in the gas, r²SCAN+rVV10 with zero-point terms was off by 0.18 eV on average (8%), and missed our mark on the changes between like reactions (0.28 eV off, or about 100% of their mean size). On those molecules ωB97M-V (7%) and CCSD(T) (5%) met our marks. The highest step of one atom's removal didn't predict the measured activation energies of eight whole etches of Si and SiO₂, and missed our mark. Three of those, all by halogens or their atoms, had a stage for which no path to a stable product was found, and the other five were off by 0.8 eV on average (about 80%). These checks, and any counts of repeated searches, are from calculations in our DFT code, another code. The quickest 26 of 28 steps that were searched afresh in both codes had the same sort of outcome, though in one a search found only a part of the path. Their r²SCAN+rVV10 barriers and other energies differed by a mean 0.018 eV (under 2%), and by at most 0.05 eV but for two reaction energies (0.13 and 0.28 eV), whose searches probably found different products. The other 2 weren't compared. RPBE has no dispersion term, so can put a state that dispersion binds, as it does a large adsorbed molecule, far too high. The methods' agreement is therefore also counted without it."], "members": [{"member": "HF", "note": "Its own record lists a doubt. Its path starts with one bond already parted, for which no saddle was located. In its adsorbed complex a proton is shared or has passed to a base.", "r²SCAN+rVV10": -1.73, "HSE06-D3(BJ)": -1.59, "rev-vdW-DF2": -1.64, "RPBE": -0.97}, {"member": "H₂O", "note": "Its own record lists a doubt. In its adsorbed complex a proton is shared or has passed to a base.", "r²SCAN+rVV10": -1.68, "HSE06-D3(BJ)": -1.49, "rev-vdW-DF2": -1.58, "RPBE": -0.78}, {"member": "NH₃", "note": "Its own record lists a doubt. In its adsorbed complex a proton is shared or has passed to a base.", "r²SCAN+rVV10": -1.63, "HSE06-D3(BJ)": -1.54, "rev-vdW-DF2": -1.58, "RPBE": -0.84}, {"member": "none", "note": "Its own record lists a doubt.", "r²SCAN+rVV10": -0.99, "HSE06-D3(BJ)": -0.91, "rev-vdW-DF2": -0.93, "RPBE": -0.57}], "agreement": {"margin": 0.03, "all methods but RPBE": {"on_each_member's_sign": {"agree": 4, "disagree": 0}, "on_each_pair's_order": {"agree": 5, "disagree": 1}}, "all methods": {"on_each_member's_sign": {"agree": 4, "disagree": 0}, "on_each_pair's_order": {"agree": 5, "disagree": 1}}, "HSE06-D3(BJ) against r²SCAN+rVV10": {"on_each_member's_sign": {"agree": 4, "disagree": 0}, "on_each_pair's_order": {"agree": 5, "disagree": 1}, "mean_difference": 0.125, "mean_absolute_difference_as_percent_of_the_mean_size": 8.3, "mean_absolute_difference_in_changes_between_members_as_percent_of_their_mean_size": 16.7}, "rev-vdW-DF2 against r²SCAN+rVV10": {"on_each_member's_sign": {"agree": 4, "disagree": 0}, "on_each_pair's_order": {"agree": 5, "disagree": 0, "too_close_to_tell": 1}, "mean_difference": 0.075, "mean_absolute_difference_as_percent_of_the_mean_size": 5.0, "mean_absolute_difference_in_changes_between_members_as_percent_of_their_mean_size": 7.9}, "RPBE against r²SCAN+rVV10": {"on_each_member's_sign": {"agree": 4, "disagree": 0}, "on_each_pair's_order": {"agree": 5, "disagree": 1}, "mean_difference": 0.718, "mean_absolute_difference_as_percent_of_the_mean_size": 47.6, "mean_absolute_difference_in_changes_between_members_as_percent_of_their_mean_size": 64.8}}}, {"quantity": "the reaction energy, in eV", "methods_and_checks": ["Plane-wave PAW DFT on slabs in VASP 6.6.1, with no zero-point terms. A learned potential proposed the structures, r²SCAN+rVV10 converged them, and any other method is a single point on those. Where 17 saddles from the same search were set against experiments, mostly for small molecules on silicon and metals, r²SCAN+rVV10's energy from the gas was off by 0.38 eV on average (70% of their mean size), and too low in 16. Against seven measured activation energies of eliminations from silanes, halodisilanes and germanes in the gas, r²SCAN+rVV10 with zero-point terms was off by 0.18 eV on average (8%), and missed our mark on the changes between like reactions (0.28 eV off, or about 100% of their mean size). On those molecules ωB97M-V (7%) and CCSD(T) (5%) met our marks. The highest step of one atom's removal didn't predict the measured activation energies of eight whole etches of Si and SiO₂, and missed our mark. Three of those, all by halogens or their atoms, had a stage for which no path to a stable product was found, and the other five were off by 0.8 eV on average (about 80%). These checks, and any counts of repeated searches, are from calculations in our DFT code, another code. The quickest 26 of 28 steps that were searched afresh in both codes had the same sort of outcome, though in one a search found only a part of the path. Their r²SCAN+rVV10 barriers and other energies differed by a mean 0.018 eV (under 2%), and by at most 0.05 eV but for two reaction energies (0.13 and 0.28 eV), whose searches probably found different products. The other 2 weren't compared. RPBE has no dispersion term, so can put a state that dispersion binds, as it does a large adsorbed molecule, far too high. The methods' agreement is therefore also counted without it. A relay comes back unchanged, so it can't change this energy. Any differences here only show which forms of the surface and the product each case's search found."], "members": [{"member": "HF", "note": "Its own record lists a doubt. In its adsorbed complex a proton is shared or has passed to a base.", "r²SCAN+rVV10": -1.37, "HSE06-D3(BJ)": -1.17, "rev-vdW-DF2": -1.15, "RPBE": -0.72}, {"member": "H₂O", "note": "Its own record lists a doubt. In its adsorbed complex a proton is shared or has passed to a base.", "r²SCAN+rVV10": -1.37, "HSE06-D3(BJ)": -1.17, "rev-vdW-DF2": -1.15, "RPBE": -0.72}, {"member": "NH₃", "note": "Its own record lists a doubt. In its adsorbed complex a proton is shared or has passed to a base.", "r²SCAN+rVV10": -1.37, "HSE06-D3(BJ)": -1.17, "rev-vdW-DF2": -1.15, "RPBE": -0.73}, {"member": "none", "note": "Its own record lists a doubt.", "r²SCAN+rVV10": -1.32, "HSE06-D3(BJ)": -1.12, "rev-vdW-DF2": -1.11, "RPBE": -0.69}], "agreement": {"margin": 0.03, "all methods but RPBE": {"on_each_member's_sign": {"agree": 4, "disagree": 0}, "on_each_pair's_order": {"agree": 3, "disagree": 0, "too_close_to_tell": 3}}, "all methods": {"on_each_member's_sign": {"agree": 4, "disagree": 0}, "on_each_pair's_order": {"agree": 1, "disagree": 0, "too_close_to_tell": 5}}, "HSE06-D3(BJ) against r²SCAN+rVV10": {"on_each_member's_sign": {"agree": 4, "disagree": 0}, "on_each_pair's_order": {"agree": 3, "disagree": 0, "too_close_to_tell": 3}, "mean_difference": 0.2, "mean_absolute_difference_as_percent_of_the_mean_size": 14.7, "mean_absolute_difference_in_changes_between_members_as_percent_of_their_mean_size": null}, "rev-vdW-DF2 against r²SCAN+rVV10": {"on_each_member's_sign": {"agree": 4, "disagree": 0}, "on_each_pair's_order": {"agree": 3, "disagree": 0, "too_close_to_tell": 3}, "mean_difference": 0.218, "mean_absolute_difference_as_percent_of_the_mean_size": 16.0, "mean_absolute_difference_in_changes_between_members_as_percent_of_their_mean_size": null}, "RPBE against r²SCAN+rVV10": {"on_each_member's_sign": {"agree": 4, "disagree": 0}, "on_each_pair's_order": {"agree": 1, "disagree": 0, "too_close_to_tell": 5}, "mean_difference": 0.643, "mean_absolute_difference_as_percent_of_the_mean_size": 47.3, "mean_absolute_difference_in_changes_between_members_as_percent_of_their_mean_size": null}}}]}